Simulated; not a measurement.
{"formula": "K3CaCd2F9", "space_group": "P-3m1", "property": "orbital make-up of the electronic states", "method": {"name": "r²SCAN, with Löwdin's projections of the states", "program": "our DFT code", "known_error": "In our tests on 61 crystals, our DFT code and VASP agreed within 0.05 eV on a centre and 1 point on a share nine times in ten, but another choice of orbitals often changes a share by 10 to 60% of itself, and typically moves a centre by 0.1 eV, or by 0.3 for an early metal's d and 0.7 for a metal's p."}, "notes": ["Our DFT code projects the states on free atoms' orbitals, made orthogonal by Löwdin's method, and our own script averages over energy, so counts and shares are approximate.", "A shell's centre is the mean energy of the middle 80% of its filled states, over all its element's atoms, and its marks are the means around their 10% and 90% points. Its count includes its share of the bonds, so a formally empty shell has one too.", "What a shell has below the lowest energy that is counted, as in the 2s bands of N, O and F, is left out, so its count can be short.", "In our tests against measurement (in arXiv:1505.05245 and arXiv:2007.11150), r²SCAN put the d states of Zn and Cd 1.6 to 3.2 eV too high.", "Energies are from the valence-band top, and states are counted down to −12 eV, or −17 for K 3p and Cd 4d. A shell may have gaps between its marks, so its centre is a mean and needn't be a level. Weight in a distant band can pull a mark far out, and the centre too.", "The shares of the highest filled and the lowest empty state are means over any states that are degenerate with them. Those within 0.3 eV can differ, since a flatter band nearby can outweigh that state.", "The empty d shell of Ca is projected on for the shares, and not for the counts.", "The d shell of Ca is wide enough to take in part of the neighbours' states, so its weight in the filled states can be too high.", "The remaining notes are on the crystal's structure and ground state.", "The gap of a halide in r²SCAN is typically 25 to 35% too narrow, by our tests."], "caution": "Some of these results are doubtful; see the notes after them.", "values": {"filled_shells": {"K 3p": {"electrons_per_atom": 6.0, "centre_eV": -11.05, "lower_mark_eV": -11.1, "upper_mark_eV": -10.9}, "Cd 4d": {"electrons_per_atom": 9.9, "centre_eV": -4.79, "lower_mark_eV": -5.6, "upper_mark_eV": -1.9}, "F 2p": {"electrons_per_atom": 5.8, "centre_eV": -1.74, "lower_mark_eV": -3.5, "upper_mark_eV": -1.0}}, "shares_within_0.3_eV_of_the_valence_band_top_percent": {"F 2p": 72, "Cd 4d": 25, "Ca 3d": 1, "the rest": 1}, "shares_within_0.3_eV_of_the_conduction_band_bottom_percent": {"F 2p": 5, "the rest": 95}, "shares_of_the_highest_filled_state_percent": {"F 2p": 74, "Cd 4d": 25, "the rest": 1}, "shares_of_the_lowest_empty_state_percent": {"F 2p": 3, "the rest": 97}}, "structure": {"cell": {"a": 6.211, "c": 7.634}, "sites": [["K", "1a", 0, 0, 0], ["K", "2d", "1/3", "2/3", 0.3127], ["Ca", "1b", 0, 0, 0.5], ["Cd", "2d", "1/3", "2/3", 0.8312], ["F", "3e", 0.5, 0, 0], ["F", "6i", 0.1648, 0.8352, 0.671]], "relaxed_in": "r²SCAN", "starting_structure": "a calculated one from the Alexandria database"}, "ground_state": {"method": "r²SCAN", "program": "our DFT code", "energy_above_hull_meV_per_atom": 27, "magnetic_order": "none"}, "notes_on_the_results": {"notes": ["The highest energy at which K 3p holds most of the states is −10.92 eV, and the next band begins 5.10 eV above that.", "The rest of the states lies in shells that aren't named, such as most elements' outer s, or in no orbital, as between the atoms. At the conduction-band bottom it is so large that the named shells are a poor description. Most metals' empty p shells aren't projected on, so their neighbours' counts and shares take in part of that weight."]}, "run_times": {"this_property": ["Our DFT code, r²SCAN single point with density of states, 2 runs (15 atoms, 100 k-points, 968-point k-mesh for the density of states): 19 to 29 s each on 16 vCPUs (Intel Xeon).", "Of these, the runs added for the analysis of the shells (methods run: r²SCAN) used 5.1 vCPU-minutes.", "Of these, the runs added for the analysis of the band edges (methods run: r²SCAN) used 7.7 vCPU-minutes.", "A calculation may also rest on runs that weren't added for it."]}}